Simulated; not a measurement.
{"formula": "PbSiO3", "space_group": "P2/c", "property": "relaxed structure and ground state", "method": {"name": "r²SCAN+D4", "program": "dft", "in_general": "The crystal is relaxed with density functional theory in a plane-wave PAW code, using r²SCAN+D4, with spin. That is r²SCAN, a meta-GGA functional, with the D4 correction for dispersion forces. DFT starts from a learned potential's guess (PET-MAD or PET-OMat) where that lies near the starting structure, and from the starting structure too where the guess goes far. A few collinear magnetic orders are tried wherever a moment survives, and the relaxation keeps the starting symmetry unless such an order lowers it. All this is at 0 K, for perfectly ordered crystals, without zero-point energy, spin–orbit coupling or a Hubbard U. D4 adds an attraction between pairs of atoms, whose strength goes by their elements, their numbers of neighbours and their estimated charges, and a term for triples. For many elements the pairs' strength can change abruptly with the number of neighbours, which put steps of up to 40 meV per atom in the energies of their measured crystals as we scaled the cells. Such steps turned up with Be, Na, Mg, K, Ca, Cr, Mn, Fe, Co, Ni, Rb, Sr, Tc, Ru, Pd, In, Sn, Cs, Ba, Eu, Re, Os, Tl and Pb, though seldom with some of them. Smaller ones, of up to about 7 meV per atom, also turned up with some of the other elements, most often Mo and W.", "caveats": ["Spin–orbit coupling, which is left out, may narrow this gap. In our tests on 186 insulators with lead, pooled over methods from PBE and r²SCAN to hybrids and G₀W₀, it took 0.3 eV off the gap in the median, and up to 1.4."]}, "notes": ["The dispersion term of r²SCAN+D4 can change abruptly with an atom's number of neighbours. As we scaled measured crystals' cells, this put steps of up to 13 meV per atom in the energies of some with Pb. We didn't check this crystal or its elements' references for such a step. One could make its cell and energy wrong."], "values": {"volume_Å3_per_atom": 14.78, "density_g_per_cm3": 6.37, "formation_energy_eV_per_atom": -2.408, "band_gap_eV": 3.47, "least_direct_gap_eV": 3.5, "magnetic_order": "none"}, "structure": {"cell": {"a": 11.199, "b": 7.034, "c": 12.956, "beta": 119.66}, "sites": [["Pb", "4g", 0.1284, 0.431, 0.1732], ["Pb", "4g", 0.1975, 0.1978, 0.9018], ["Pb", "4g", 0.4394, 0.114, 0.3484], ["Si", "4g", 0.1377, 0.0943, 0.6096], ["Si", "4g", 0.2508, 0.3168, 0.4636], ["Si", "4g", 0.4631, 0.3759, 0.8457], ["O", "2a", 0, 0, 0], ["O", "2f", 0.5, 0.7253, 0.25], ["O", "4g", 0.0981, 0.2152, 0.6957], ["O", "4g", 0.1398, 0.4468, 0.3552], ["O", "4g", 0.1857, 0.261, 0.5483], ["O", "4g", 0.2451, 0.0757, 0.1709], ["O", "4g", 0.2879, 0.1266, 0.4165], ["O", "4g", 0.3632, 0.4438, 0.2885], ["O", "4g", 0.3875, 0.4471, 0.544], ["O", "4g", 0.3992, 0.212, 0.8913]], "relaxed_in": "r²SCAN+D4", "starting_structure": "a measured one from the Crystallography Open Database", "before_relaxation": {"space_group": "P2/c", "cell": {"a": 11.23, "b": 7.08, "c": 12.951, "beta": 119.57}, "sites": [["Pb", "4g", 0.1292, 0.4333, 0.1739], ["Pb", "4g", 0.199, 0.1959, 0.9001], ["Pb", "4g", 0.4373, 0.1143, 0.3469], ["Si", "4g", 0.1378, 0.093, 0.6086], ["Si", "4g", 0.2494, 0.3176, 0.4616], ["Si", "4g", 0.4641, 0.3746, 0.8461], ["O", "2a", 0, 0, 0], ["O", "2f", 0.5, 0.7249, 0.25], ["O", "4g", 0.1005, 0.2065, 0.6964], ["O", "4g", 0.1399, 0.4503, 0.3538], ["O", "4g", 0.1842, 0.2542, 0.5424], ["O", "4g", 0.2501, 0.0735, 0.171], ["O", "4g", 0.289, 0.1272, 0.4159], ["O", "4g", 0.3626, 0.4442, 0.2868], ["O", "4g", 0.3838, 0.4403, 0.5419], ["O", "4g", 0.3999, 0.2125, 0.8929]]}}, "measured": ["Measured at an unlisted temperature: a = 11.230 Å, b = 7.080 Å, c = 12.951 Å and β = 119.57° (Boucher and Peacor, Zeitschrift für Kristallographie 126, 98, 1968; COD 9008141). The relaxed volume is 1.0% smaller. In the measured cell, the relaxed fractional coordinates put every atom within 0.09 Å of its measured place."], "notes_on_the_results": {"notes": ["Relaxed PbSiO₃: space group P2/c, 60 atoms in the primitive cell, 14.78 Å³ per atom, 6.37 g/cm³", "Neighbours: Pb1 has 6 O at 2.29 to 2.96 Å [2 more O at 3.47 to 3.48 Å]. Pb2 has 5 O (4 at 2.33 to 2.58 and 1 at 2.90 Å) [1 more O at 3.21 Å]. Pb3 has 5 O (4 at 2.27 to 2.46 and 1 at 3.01 Å) [1 more O at 3.23 Å]. Si1, Si2 and Si3 have 4 O at 1.60 to 1.65 Å [SiO₄ tetrahedron, angles 103 to 116°]. O1 has 2 Si at 1.63 Å (180° apart). O2 and O9 have 2 Si at 1.64 to 1.65 Å (127 to 129° apart). O3 and O10 have 1 Si at 1.61 to 1.63 Å and 3 Pb (2 at 2.33 to 2.55 and 1 at 2.90 to 3.01 Å). O4 has 1 Si at 1.62 Å and 3 Pb (1 at 2.30, 1 at 2.58 and 1 at 2.84 Å). O5 has 2 Si at 1.64 and 1.65 Å (149° apart) and 1 Pb at 2.96 Å. O6 has 1 Si at 1.60 Å and 2 Pb at 2.27 and 2.83 Å. O7 and O8 have 1 Si at 1.61 Å and 2 Pb at 2.27 to 2.47 Å. The shortest Si–Si distance is 2.95 Å, Pb–Si 3.40 Å and Pb–Pb 3.43 Å.", "Formation energy: −2.408 eV per atom, from fcc Pb (space group Fm-3m), Si (space group Fd-3m) and O₂ molecules.", "Magnetism: no moments survive from a start with parallel spins.", "Band gap (r²SCAN+D4): 3.47 eV, indirect, from the zone-boundary point k = (0.5, 0.5, 0) to the zone-boundary point k = (0, 0.5, 0). The least direct gap is 3.50 eV, at the zone-boundary point k = (0, 0.5, 0). Spin–orbit coupling, which is left out, may narrow this gap. In our tests on 186 insulators with lead, pooled over methods from PBE and r²SCAN to hybrids and G₀W₀, it took 0.3 eV off the gap in the median, and up to 1.4. Here k is in the reciprocal axes of the conventional cell."]}, "run_times": {"this_calculation": ["The learned potential PET-MAD, first guess at the structure, which DFT may not use (60 atoms): 14 s on 4 vCPUs (Intel Xeon).", "r²SCAN+D4 single point, 2 runs (60 atoms): 16 s (12 k-points, spin-polarised) and 50 s (48 k-points) on 16 vCPUs.", "r²SCAN+D4 relaxation (60 atoms, 12 k-points, 8 steps): 22 s on 16 vCPUs (AMD EPYC).", "r²SCAN+D4 single point with band energies, 3 runs (60 atoms, 12 k-points): from 22 s (bands at 11 k-points) to 40 s (bands at 48 k-points) on 16 vCPUs, summing to 93 s.", "Together these used 49 vCPU-minutes."]}}